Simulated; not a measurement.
{"material": "amorphous B₃₂H₂₈N₂₅C₁₅ at 1.753 g/cm³", "family": "covalent amorphous films", "design": {"base": "B", "second": "N", "second_percent": 25, "third": "H", "third_percent": 28, "fourth": "C", "fourth_percent": 15, "packing": 62}, "nominal_atomic_percent": {"B": 32.0, "C": 15.0, "H": 28.0, "N": 25.0}, "method": "One cell of this glass, which learned potentials quenched from the melt and DFT then relaxed. One cell's values scatter about the glass's. Springs hindered gas molecules from forming while it was hot, and where there is Si they also hinder any O from bonding to C or H. The density is an input. So fast a quench leaves far more dangling bonds than a real film has, and the composition may really crystallise or unmix. VASP then calculated the cells in r²SCAN+rVV10 at one k-point, without spin. A cell counts as relaxed if no force is over 0.15 eV/Å. A learned potential proposes how the ions follow a strain or a field, and directions in which it slides are pinned. That can leave one cell's modulus a fifth too high. The moduli are Voigt's averages, an upper bound. Neighbours are counted within 0.4 Å of the sum of their covalent radii but not across four-membered rings, and their means are over the atoms other than hydrogen. The mean bond length averages each kind of bond's median, and leaves out bonds to hydrogen. The formation energy is from the elements' crystals and molecules, whose runs had their own cutoff and k-meshes, with no correction. The electrons' responses are plain r²SCAN's. The spectrum is of independent electrons on a finer mesh, with the empty bands raised by HSE06's shift. The index is at 633 nm, from ε∞ in a finite field, with that spectrum's dispersion. A defect's absorption can pull a cell's index below √ε∞.", "check_against_measurements": {"summary": "Against measurements on deposited films, at their measured densities, this method's mean error, and its root-mean-square error in a change, were: Young's modulus 15% high and 31% (9 cases, and 4 with no value); index 31% high and 76% (10 cases, and 7 with no value); dielectric constant κ 4% low and 23% (13 cases, and 1 with no value). Over amorphous materials of all sorts, they were 1% high and 2% for 50 bond lengths, and 1% high and 13% for 53 coordination numbers. The index did no better than predicting no change. No formation energy or thermal conductivity was compared.", "properties": {"Young's modulus": {"bar": "missed, with an error in a change of 31%, against a bar of 22% and 143% for predicting no change", "least_change_taken_as_resolved": "37%"}, "dielectric constant κ": {"bar": "missed, with an error in a change of 23%, against a bar of 15% and 40% for predicting no change", "least_change_taken_as_resolved": "27%"}, "mean bond length": {"bar": "missed, with an error in a change of 2.7% among films, against a bar of 2% and 22% for predicting no change", "least_change_taken_as_resolved": "4%"}, "mean coordination number": {"bar": "missed, with an error in a change of 13% (15% among films), against a bar of 10% and 69% for predicting no change", "least_change_taken_as_resolved": "17%"}}, "failed": {"refractive index": "an error in a change of 76%, against a bar of 3.5% and 18% for predicting no change"}}, "atoms_in_the_cell": {"B": 40, "C": 19, "H": 35, "N": 31}, "density_g_per_cm3": 1.753, "youngs_modulus_gpa": 141.717, "mean_coordination": 3.278, "mean_bond_length_angstrom": 1.501, "formation_energy_ev_per_atom": -0.534, "pressure_gpa": -1.254, "bulk_modulus_gpa": 90.85, "shear_modulus_gpa": 57.143, "failures": [], "structure_from_the_learned_potential": {"cubic_cell_side_angstrom": 10.23, "positions_angstrom": {"B": [[9.903, 7.729, 6.642], [3.147, 2.776, 2.874], [2.321, 4.392, 9.189], [2.863, 2.983, 5.093], [0.396, 5.566, 0.087], [9.777, 7.619, 9.188], [4.614, 3.535, 8.406], [3.823, 3.475, 0.617], [3.33, 5.272, 4.376], [8.491, 9.394, 5.381], [1.355, 6.319, 5.446], [9.963, 7.583, 1.531], [6.303, 2.894, 7.774], [2.47, 0.693, 4.16], [7.517, 1.11, 6.612], [5.036, 6.688, 3.119], [9.995, 7.75, 4.096], [0.992, 6.043, 7.908], [5.406, 9.358, 0.232], [8.577, 9.431, 2.862], [5.003, 9.216, 2.697], [7.546, 3.738, 10.007], [8.289, 3.185, 5.895], [2.898, 0.237, 7.981], [0.797, 3.186, 3.703], [5.029, 4.322, 2.659], [6.736, 0.498, 4.159], [4.816, 1.072, 4.598], [1.773, 6.831, 3.005], [1.529, 3.876, 1.351], [7.135, 5.38, 3.019], [6.957, 3.323, 1.43], [0.267, 3.294, 6.143], [8.603, 9.463, 0.159], [6.05, 2.761, 0.018], [8.63, 9.456, 7.89], [6.868, 0.592, 1.41], [2.835, 4.727, 6.779], [7.566, 1.077, 9.139], [9.414, 3.864, 1.766]], "C": [[1.547, 0.617, 8.419], [4.08, 7.953, 2.944], [3.499, 1.87, 4.094], [7.565, 5.08, 9.183], [5.539, 8.33, 8.047], [8.323, 3.487, 4.306], [3.985, 10.195, 9.046], [2.437, 10.011, 5.458], [2.933, 7.297, 2.016], [5.069, 9.327, 9.07], [4.449, 7.384, 7.562], [7.999, 4.997, 4.251], [3.319, 0.232, 6.523], [4.628, 0.808, 6.159], [2.604, 8.119, 0.796], [9.528, 3.263, 3.299], [1.293, 2.744, 5.2], [6.57, 6.779, 2.694], [1.487, 0.254, 3.005]], "H": [[3.385, 6.385, 1.603], [8.887, 5.591, 4.461], [7.304, 5.261, 5.076], [3.772, 0.449, 10.002], [3.611, 7.927, 7.125], [5.366, 2.029, 1.872], [5.279, 9.226, 4.759], [10.085, 9.578, 1.541], [1.707, 0.705, 2.04], [0.476, 0.556, 3.3], [4.059, 6.79, 8.389], [7.452, 3.008, 3.871], [1.427, 9.829, 5.84], [0.709, 0.799, 7.754], [8.45, 5.172, 8.552], [4.85, 6.693, 6.815], [1.059, 1.662, 5.228], [5.994, 8.839, 7.195], [4.718, 1.75, 6.715], [7.035, 7.615, 3.215], [7.543, 5.919, 9.883], [8.235, 1.238, 2.869], [6.35, 7.737, 8.481], [9.533, 2.166, 3.081], [6.084, 1.663, 4.313], [2.741, 9.006, 5.105], [6.705, 5.209, 8.52], [2.119, 9.073, 0.993], [1.479, 9.4, 2.946], [3.616, 8.124, 3.92], [2.012, 7.566, 0.077], [1.34, 0.862, 9.46], [5.415, 0.201, 6.619], [6.583, 7.001, 1.621], [3.517, 8.348, 0.265]], "N": [[8.953, 8.815, 4.076], [0.312, 4.594, 1.151], [7.081, 2.516, 6.571], [4.467, 5.406, 3.481], [3.408, 4.285, 5.494], [3.283, 4.189, 8.067], [5.42, 9.878, 3.988], [1.742, 5.706, 6.711], [2.148, 6.126, 4.246], [9.005, 8.841, 9.174], [2.496, 3.822, 0.28], [8.343, 3.435, 0.969], [4.159, 3.331, 2.03], [9.226, 8.982, 1.519], [0.039, 7.128, 7.913], [4.755, 3.25, 9.813], [1.779, 3.208, 2.631], [6.398, 4.319, 2.352], [9.383, 3.583, 6.719], [7.588, 0.292, 5.385], [6.235, 1.938, 1.334], [5.679, 9.688, 1.5], [1.202, 5.313, 9.119], [7.63, 0.398, 2.815], [0.359, 7.285, 2.827], [0.231, 7.251, 5.379], [6.914, 2.379, 9.08], [10.032, 6.919, 0.248], [7.757, 0.363, 0.185], [8.992, 8.849, 6.624], [7.931, 0.479, 7.877]]}}, "structure_relaxed_by_dft": {"cubic_cell_side_angstrom": 10.23, "positions_angstrom": {"B": [[9.966, 7.607, 6.584], [3.201, 2.559, 2.808], [2.445, 4.302, 9.158], [2.822, 2.479, 5.386], [0.545, 5.501, 0.038], [9.864, 7.518, 9.123], [4.738, 3.513, 8.374], [3.955, 3.413, 0.596], [3.31, 5.016, 4.357], [8.533, 9.259, 5.313], [1.394, 6.17, 5.397], [10.034, 7.467, 1.474], [6.404, 2.77, 7.731], [2.401, 0.523, 4.203], [7.608, 1.011, 6.528], [4.968, 6.569, 3.139], [10.01, 7.589, 4.047], [1.098, 5.94, 7.854], [5.128, 9.496, 0.255], [8.578, 9.235, 2.8], [5.035, 9.149, 2.737], [7.634, 3.961, 10.135], [8.348, 3.193, 5.833], [2.846, 1.064, 7.956], [0.866, 3.098, 3.68], [5.058, 4.199, 2.627], [6.87, 0.487, 4.067], [4.715, 0.845, 4.528], [1.807, 6.695, 2.983], [1.663, 3.801, 1.343], [7.108, 5.344, 2.978], [7.084, 3.281, 1.442], [0.282, 3.384, 6.072], [8.593, 9.309, 0.086], [6.235, 2.75, 10.158], [8.65, 9.311, 7.813], [6.897, 0.502, 1.354], [2.92, 4.565, 6.712], [7.529, 0.898, 9.051], [9.566, 3.93, 1.786]], "C": [[1.524, 1.3, 8.584], [4.071, 7.897, 3.017], [3.504, 1.548, 3.876], [7.62, 5.126, 9.104], [5.199, 8.542, 8.095], [8.394, 3.471, 4.231], [3.758, 0.359, 9.01], [2.453, 0.008, 5.694], [2.946, 7.344, 2.027], [4.712, 9.555, 9.11], [4.172, 7.447, 7.834], [8.024, 4.975, 4.185], [3.197, 1.213, 6.411], [4.688, 1.063, 6.064], [2.49, 8.39, 0.998], [9.615, 3.268, 3.248], [1.232, 2.666, 5.154], [6.491, 6.72, 2.66], [1.237, 0.143, 3.207]], "H": [[3.394, 6.519, 1.447], [8.914, 5.579, 4.363], [7.355, 5.252, 5.03], [3.506, 0.768, 10.003], [3.212, 7.879, 7.535], [5.495, 2.061, 1.784], [5.526, 9.147, 4.775], [10.024, 9.488, 1.512], [1.291, 0.638, 2.231], [0.273, 0.355, 3.679], [4.003, 6.833, 8.725], [7.547, 2.954, 3.784], [1.451, 10.053, 6.109], [0.588, 1.455, 8.041], [8.487, 5.096, 8.435], [4.511, 6.771, 7.039], [0.725, 1.684, 5.261], [5.467, 9.015, 7.148], [5.115, 2.06, 6.186], [6.924, 7.598, 3.147], [7.639, 6.074, 9.657], [8.378, 1.027, 2.732], [6.125, 8.082, 8.465], [9.56, 2.202, 2.911], [6.399, 1.618, 4.041], [3.005, 9.3, 5.867], [6.722, 5.132, 8.473], [1.435, 8.643, 1.066], [1.286, 9.29, 3.074], [3.586, 8.115, 3.983], [2.655, 8.078, 10.196], [1.374, 1.244, 9.666], [5.253, 0.388, 6.709], [6.437, 6.912, 1.576], [2.988, 9.348, 1.144]], "N": [[8.934, 8.612, 4.017], [0.473, 4.575, 1.143], [7.239, 2.434, 6.529], [4.448, 5.262, 3.451], [3.388, 4.026, 5.448], [3.404, 4.128, 8.039], [5.532, 9.809, 3.998], [1.818, 5.576, 6.656], [2.152, 5.94, 4.19], [9.049, 8.708, 9.107], [2.628, 3.761, 0.262], [8.457, 3.595, 0.991], [4.245, 3.168, 2.01], [9.224, 8.819, 1.46], [0.136, 7.027, 7.856], [4.921, 3.299, 9.797], [1.859, 3.1, 2.61], [6.419, 4.271, 2.3], [9.402, 3.761, 6.626], [7.718, 0.21, 5.295], [6.398, 1.917, 1.283], [5.603, 9.693, 1.508], [1.322, 5.226, 9.076], [7.715, 0.234, 2.726], [0.393, 7.146, 2.78], [0.287, 7.125, 5.327], [6.869, 2.149, 8.971], [10.146, 6.83, 0.185], [7.719, 0.174, 0.112], [9.027, 8.699, 6.555], [7.923, 0.305, 7.794]]}}, "run_times": ["melt and quenches on learned NEPs in LAMMPS, and an anneal on PET-MAD-S 1.6, 6 runs (122 to 125 atoms): 6,809 to 6,919 s each on 4 vCPUs (AMD EPYC).", "r²SCAN+rVV10 relaxation in VASP, 6 runs (122 to 125 atoms): 471 to 1,646 s each on 16 vCPUs (AMD EPYC, Intel Xeon).", "r²SCAN response to a field in VASP, with no result: 92 s on 16 vCPUs (AMD EPYC).", "r²SCAN+rVV10 elastic constants in VASP, 6 runs (122 to 125 atoms): 484 to 2,453 s each on 16 vCPUs (AMD EPYC, Intel Xeon).", "HSE06 levels in VASP, 4 runs (122 to 125 atoms): 61 to 371 s each on 16 vCPUs (AMD EPYC, Intel Xeon).", "r²SCAN optical spectrum in VASP, 4 runs (122 to 125 atoms): 280 to 539 s each on 16 vCPUs (AMD EPYC, Intel Xeon).", "r²SCAN response to a field in VASP, 3 runs (122 to 125 atoms): 778 to 1,052 s each on 16 vCPUs (AMD EPYC, Intel Xeon).", "r²SCAN response to a field in VASP (again, by damped steps, as the Born charges had missed their sum rule) (122 atoms): 701 s on 16 vCPUs (AMD EPYC).", "r²SCAN+rVV10 force constants in VASP, 3 runs (122 to 125 atoms): 661 to 992 s each on 16 vCPUs (AMD EPYC)."]}